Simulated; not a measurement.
{"formula": "AgGa2Te4", "space_group": "P-42m", "property": "Bader charges", "method": {"name": "r²SCAN+rVV10, with Bader's analysis of the density", "program": "our DFT code", "known_error": "In our tests on over 100 crystals, our DFT code's and VASP's mean charges of an element differed by 0.01 e in the median, and by about 0.3 e at most, in perchlorates, where our DFT code's match a calculation with all the electrons."}, "notes": ["A Bader charge is not an oxidation state: in a salt it's usually smaller, and in an alloy it also counts how the atoms share the space.", "Our own script averages the atoms' charges, and gives any maximum of the density on a bond between two like atoms of a non-metal or metalloid to those atoms.", "Electrons between the atoms, as in an electride, count as an atom's unless the density has a maximum there.", "The values leave out spin–orbit coupling."], "structure": {"cell": {"a": 5.732, "c": 6.582}, "sites": [["Ag", "1a", 0, 0, 0], ["Ga", "2f", 0.5, 0, 0.5], ["Te", "4n", 0.2715, 0.2715, 0.2487]], "relaxed_in": "r²SCAN+rVV10", "starting_structure": "a calculated one from the Alexandria database"}, "values": {"mean_charges_e": {"Ag": 0.11, "Ga": 0.68, "Te": -0.37}, "mean_basin_volumes_Å3": {"Ag": 24.6, "Ga": 17.8, "Te": 39.0}}, "ground_state": {"method": "r²SCAN+rVV10", "program": "our DFT code", "energy_above_hull_meV_per_atom": 47, "magnetic_order": "none"}, "run_times": {"this_property": ["Our DFT code, r²SCAN+rVV10 single point with Bader charges (7 atoms, 400 k-points): 28 s on 4 vCPUs (AMD EPYC)."]}}